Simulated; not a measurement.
{"formula": "SiC", "space_group": "R3m", "property": "electric field gradients and quadrupole couplings", "method": {"name": "r²SCAN", "program": "our DFT code", "known_error": "In our tests on 74 crystals, 83 quadrupole couplings of various elements lay typically 10% from the measured ones, and within 25% four times in five, though small ones can be far off."}, "notes": ["The gradients are for atoms at rest. Vzz is the tensor's principal value of largest size. A site's number counts its element's sites in the structure's order.", "The remaining notes are on the crystal's structure and ground state.", "The gap in r²SCAN is typically 20 to 30% too narrow, by our tests."], "caution": "The crystal's structure or ground state is in some doubt; see the notes after the results.", "values": {"sites": {"Si1": {"Vzz_1e21_V_per_m2": 0.21, "asymmetry": 0.0}, "Si2": {"Vzz_1e21_V_per_m2": 0.32, "asymmetry": 0.0}, "Si3": {"Vzz_1e21_V_per_m2": 0.28, "asymmetry": 0.0}, "Si4": {"Vzz_1e21_V_per_m2": 0.21, "asymmetry": 0.0}, "Si5": {"Vzz_1e21_V_per_m2": 0.28, "asymmetry": 0.0}, "Si6": {"Vzz_1e21_V_per_m2": -0.055, "asymmetry": 0.0}, "Si7": {"Vzz_1e21_V_per_m2": -0.049, "asymmetry": 0.0}, "Si8": {"Vzz_1e21_V_per_m2": -0.049, "asymmetry": 0.0}, "Si9": {"Vzz_1e21_V_per_m2": -0.045, "asymmetry": 0.0}, "Si10": {"Vzz_1e21_V_per_m2": 0.21, "asymmetry": 0.0}, "Si11": {"Vzz_1e21_V_per_m2": 0.28, "asymmetry": 0.0}, "C1": {"Vzz_1e21_V_per_m2": 0.041, "asymmetry": 0.0, "Vzz_axis": "along c (towards a neighbouring Si)"}, "C2": {"Vzz_1e21_V_per_m2": 0.048, "asymmetry": 0.0, "Vzz_axis": "along c (towards a neighbouring Si)"}, "C3": {"Vzz_1e21_V_per_m2": 0.012, "asymmetry": 0.0, "Vzz_axis": "along c (towards a neighbouring Si)"}, "C4": {"Vzz_1e21_V_per_m2": 0.043, "asymmetry": 0.0, "Vzz_axis": "along c (towards a neighbouring Si)"}, "C5": {"Vzz_1e21_V_per_m2": 0.014, "asymmetry": 0.0, "Vzz_axis": "along c (towards a neighbouring Si)"}, "C6": {"Vzz_1e21_V_per_m2": 0.2, "asymmetry": 0.0, "Vzz_axis": "along c (towards a neighbouring Si)"}, "C7": {"Vzz_1e21_V_per_m2": 0.2, "asymmetry": 0.0, "Vzz_axis": "along c (towards a neighbouring Si)"}, "C8": {"Vzz_1e21_V_per_m2": 0.2, "asymmetry": 0.0, "Vzz_axis": "along c (towards a neighbouring Si)"}, "C9": {"Vzz_1e21_V_per_m2": 0.2, "asymmetry": 0.0, "Vzz_axis": "along c (towards a neighbouring Si)"}, "C10": {"Vzz_1e21_V_per_m2": 0.043, "asymmetry": 0.0, "Vzz_axis": "along c (towards a neighbouring Si)"}, "C11": {"Vzz_1e21_V_per_m2": 0.014, "asymmetry": 0.0, "Vzz_axis": "along c (towards a neighbouring Si)"}}}, "structure": {"cell": {"a": 3.078, "c": 83.093}, "sites": [["Si", "3a", 0, 0, 0], ["Si", "3a", 0, 0, 0.0606], ["Si", "3a", 0, 0, 0.1213], ["Si", "3a", 0, 0, 0.2424], ["Si", "3a", 0, 0, 0.3031], ["Si", "3a", 0, 0, 0.4243], ["Si", "3a", 0, 0, 0.5152], ["Si", "3a", 0, 0, 0.6061], ["Si", "3a", 0, 0, 0.697], ["Si", "3a", 0, 0, 0.8182], ["Si", "3a", 0, 0, 0.8788], ["C", "3a", 0, 0, 0.0227], ["C", "3a", 0, 0, 0.0833], ["C", "3a", 0, 0, 0.144], ["C", "3a", 0, 0, 0.2652], ["C", "3a", 0, 0, 0.3258], ["C", "3a", 0, 0, 0.4471], ["C", "3a", 0, 0, 0.538], ["C", "3a", 0, 0, 0.6289], ["C", "3a", 0, 0, 0.7198], ["C", "3a", 0, 0, 0.8409], ["C", "3a", 0, 0, 0.9016]], "relaxed_in": "r²SCAN", "starting_structure": "a calculated one from the Materials Project"}, "ground_state": {"method": "r²SCAN", "program": "our DFT code", "energy_above_hull_meV_per_atom": 0, "magnetic_order": "none"}, "notes_on_the_results": {"notes": ["By Löwdin's projections, C6's p orbital along the axis of Vzz holds 1.27 electrons, and the two across it 1.29 each on average; C7's p orbital along the axis of Vzz holds 1.27 electrons, and the two across it 1.29 each on average; C9's p orbital along the axis of Vzz holds 1.27 electrons, and the two across it 1.29 each on average. These counts move charge from anions to cations, so they compare only between sites with like neighbours, and to about 0.03 electron. In our tests an imbalance of under 0.2 electron followed the gradient poorly.", "The remaining notes are on the crystal's structure and ground state.", "Another structure of this formula is level with the crystal within the error of its estimate. The estimate rests on a stored DFT result in VASP's r²SCAN, shifted by a fit to the scale of our DFT code's r²SCAN. Only the shift depends on a structure that a learned potential relaxed."]}, "run_times": {"this_property": ["Our DFT code, r²SCAN single point with electric field gradients (22 atoms, 169 k-points): 12 s on 4 vCPUs (AMD EPYC).", "Our DFT code, r²SCAN single point (22 atoms, 169 k-points): 14 s on 4 vCPUs (AMD EPYC).", "Together these used 1.7 vCPU-minutes."]}}